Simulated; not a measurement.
{"formula": "YScAg4", "space_group": "Cmmm", "property": "orbital make-up of the electronic states", "method": {"name": "r²SCAN, with Löwdin's projections of the states", "program": "our DFT code", "known_error": "In our tests on 61 crystals, our DFT code and VASP agreed within 0.05 eV on a centre and 1 point on a share nine times in ten, but another choice of orbitals often changes a share by 10 to 60% of itself, and typically moves a centre by 0.1 eV, or by 0.3 for an early metal's d and 0.7 for a metal's p."}, "notes": ["Our DFT code projects the states on free atoms' orbitals, made orthogonal by Löwdin's method, and our own script averages over energy, so counts and shares are approximate.", "A shell's centre is the mean energy of the middle 80% of its filled states, over all its element's atoms, and its marks are the means around their 10% and 90% points. Its count includes its share of the bonds, so a formally empty shell has one too.", "Energies are from the Fermi level, and states are counted down to −12 eV, or −17 for Y 4d and Sc 3d. A shell may have gaps between its marks, so its centre is a mean and needn't be a level. Weight in a distant band can pull a mark far out, and the centre too.", "Densities of states are of both spins, and are converged to about 5%, except beside narrow peaks and in dips. Those at the Fermi level are averaged over about 0.1 eV, so beside a steep edge they take in its tail.", "The rest of the states lies in shells that aren't named, such as most elements' outer s, or in no orbital, as between the atoms. Most metals' empty p shells aren't projected on, so their neighbours' counts and shares take in part of that weight.", "The d shells of Y and Sc are wide enough to take in part of the neighbours' states, so their weight in the filled states and at the Fermi level can be too high."], "structure": {"cell": {"a": 5.138, "b": 9.079, "c": 5.123}, "sites": [["Y", "2a", 0, 0, 0], ["Sc", "2c", 0.5, 0, 0.5], ["Ag", "4i", 0, 0.3339, 0], ["Ag", "4j", 0, 0.1732, 0.5]], "relaxed_in": "r²SCAN", "starting_structure": "a calculated one from the Alexandria database"}, "values": {"filled_shells": {"Y 4d": {"electrons_per_atom": 2.4, "centre_eV": -2.3, "lower_mark_eV": -5.8, "upper_mark_eV": -0.4}, "Sc 3d": {"electrons_per_atom": 1.8, "centre_eV": -1.82, "lower_mark_eV": -5.5, "upper_mark_eV": -0.3}, "Ag 4d": {"electrons_per_atom": 9.8, "centre_eV": -5.21, "lower_mark_eV": -6.0, "upper_mark_eV": -4.3}}, "states_at_the_fermi_level_per_eV_per_atom": 0.37, "mean_states_per_eV_per_atom_in_ranges_from_the_fermi_level": {"−1.5 to 0 eV": 0.42, "−0.3 to 0 eV": 0.38, "0 to 0.3 eV": 0.39, "0 to 1.5 eV": 0.58}, "shares_at_the_fermi_level_percent": {"Sc 3d": 31, "Y 4d": 26, "Ag 4d": 4, "the rest": 39}, "states_at_the_fermi_level_per_eV_per_atom_of_its_element": {"Y 4d": 0.58, "Sc 3d": 0.69, "Ag 4d": 0.022}}, "ground_state": {"method": "r²SCAN", "program": "our DFT code", "energy_above_hull_meV_per_atom": 13, "magnetic_order": "none"}, "notes_on_the_results": {"notes": ["Within 1.5 eV of the Fermi level the density of states, per eV and atom and averaged over about 0.1 eV, is highest (1.62) at the upper end of that range. Within 1.5 eV of the Fermi level it is lowest (0.24) at +0.50 eV."]}, "run_times": {"this_property": ["Our DFT code, r²SCAN single point with density of states (6 atoms, 448 k-points, 2,925-point k-mesh for the density of states): 33 s on 16 vCPUs (Intel Xeon)."]}}